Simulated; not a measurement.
{"formula": "C4H6NiO6", "space_group": "P2_1/c", "property": "effective masses", "method": {"name": "r²SCAN+U+rVV10 without spin–orbit coupling or phonons, as the bare bands' conductivity masses, averaged over each edge's carriers at 300 K", "program": "The DFT code and BoltzTraP2 26.3.1"}, "notes": ["The layers lie in the bc plane.", "A carrier's mass is the harmonic mean over directions.", "The distance to the next band is the least at one k-point, among the states within 0.1 eV of the edge.", "The moments are held in their order, which a real crystal may have lost at 300 K. Another order, even of nearly the same energy, can halve or double a heavy mass.", "These masses can depend strongly on the U, and with the same U two codes differed by a quarter in one of our tests. Real carriers in such a crystal may hop as small polarons, which are left out.", "Coordinates of k are in the reciprocal axes of the conventional cell.", "The remaining notes are on the crystal's structure and ground state.", "In our tests on oxides of divalent Mn or Ni, the gap in r²SCAN with a U was mostly too narrow, by up to 1.8 eV.", "r²SCAN+U+rVV10 can choose the wrong magnetic order, or give one to a crystal that really has none."], "caution": "Some of these results are doubtful; see the notes after them.", "values": {"electron_mass_mₑ": 18, "electron_masses_by_direction_mₑ": {"at 8° from a": 10, "along b": 30, "at 8° from the normal to the ab plane": 33}, "electron_mass_within_layers_mₑ": 26, "electron_density_of_states_mass_mₑ": 9.4, "effective_density_of_conduction_states_at_300_K_per_cm3": 7.3e+20, "conduction_bottom_at": "zone-boundary point k = (0.5, 0, −0.5)", "distance_to_the_next_conduction_band_of_its_spin_eV": 0.12, "hole_mass_mₑ": 5.0, "hole_masses_by_direction_mₑ": {"at 6° from the normal to the ab plane": 3.0, "along b": 7.3, "at 6° from a": 8.1}, "hole_mass_within_layers_mₑ": 4.3, "hole_density_of_states_mass_mₑ": 4.4, "effective_density_of_valence_states_at_300_K_per_cm3": 2.3e+20, "valence_top_at": "zone-boundary point k = (0, 0.5, 0)", "distance_to_the_next_valence_band_of_its_spin_eV": 0.16}, "structure": {"cell": {"a": 4.978, "b": 6.894, "c": 8.951, "beta": 108.45}, "sites": [["Ni", "2a", 0, 0, 0], ["H", "4e", 0.2088, 0, 0.4163], ["H", "4e", 0.3472, 0.1851, 0.3234], ["H", "4e", 0.4695, 0.198, 0.0668], ["C", "4e", 0.0985, 0.7026, 0.2162], ["C", "4e", 0.1988, 0.1548, 0.3879], ["O", "4e", 0.1984, 0.617, 0.3473], ["O", "4e", 0.239, 0.6739, 0.6691], ["O", "4e", 0.265, 0.2332, 0.0289]], "relaxed_in": "r²SCAN+U+rVV10 (U = 2.4 eV on Ni)", "starting_structure": "a measured one from the Crystallography Open Database"}, "ground_state": {"method": "r²SCAN+U+rVV10", "program": "dft", "energy_above_hull_meV_per_atom": 146, "magnetic_order": "antiferromagnetic"}, "notes_on_the_results": {"notes": ["The remaining notes are on the crystal's structure and ground state.", "Its volume ends 10% smaller and its cell's b ends 10% shorter than in the measured structure from which it began. The calculation leaves out thermal and zero-point expansion."], "on_the_method": {"known_error": "We have no test on magnets or on bands as narrow as its electrons' and holes', whose masses depend strongly on the functional and the U, and whose real carriers often hop as small polarons."}}, "run_times": {"this_property": ["r²SCAN+U+rVV10 single point with band energies, 5 runs (34 atoms, 144 k-points, spin-polarised): from 38 s (bands at 85 k-points) to 71 s (bands at 320 k-points) on 16 vCPUs (AMD EPYC), summing to 4.8 min.", "BoltzTraP2, band interpolation and Boltzmann transport (34 atoms, 8 bands, 452 irreducible k-points): 7 s on 4 vCPUs (AMD EPYC).", "Together these used 77 vCPU-minutes."]}}